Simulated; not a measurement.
{"fragment": "Rh(CO)", "formula": "RhCO", "covered_by": "Al(CH3)*, 6 in the cell, or 5.9 a nm²", "face": "RhAl(110)", "about": "Part of a network of reactions for the thermal atomic layer deposition of RhAl on itself. The slab was cut from the crystal at rev-vdW-DF2's lattice (a = 2.990 Å), and is 6.4 Å thick, with its lowest 50% of atoms held and Al and Rh outermost. In rev-vdW-DF2 it had the lowest surface energy of 8 endings of 5 low-index faces that aren't polar, each in its smallest cell, at chemical potentials midway between those of the film's equilibria with its two neighbouring solids. In rev-vdW-DF2's tests of this slab with Cl, CO and an adatom, a finer k-mesh than the energies' moved an energy of adsorption by up to 0.04 eV (2.3%), a wider cell (where the site was the same) by 0.009 eV (0.5%), and more held layers by 0.06 eV (3.7%), where the percentages are of those energies' mean size.", "method": "Plane-wave PAW DFT in our DFT code. rev-vdW-DF2 made the structures and vibrations, from starts that learned potentials proposed, and r²SCAN+rVV10, optB88-vdW and RPBE are single points on those structures. optB88-vdW is close kin to rev-vdW-DF2, so their agreement shows little. RPBE has no dispersion, so it binds large fragments too weakly, to the slab and to each other. A star marks what is adsorbed. Energies are electronic, with no zero-point energy unless they say so. PET-MAD ran with D3 dispersion. The slab is Al32Rh32, with its lowest 32 atoms held, in a cell of 1.01 nm² by 25 Å, with a dipole correction. Its k-mesh is 2×2 shifted for structures and 3×3 for energies, which are extrapolated from a Gaussian smearing of 0.2 eV. Each energy had a search for lower electronic states. rev-vdW-DF2's also tested for a magnet, and the other methods have spin only where it found one. In a bond or a structure the slab's atoms are marked (s) and the layer's (l), and z is from the slab's highest atom under the layer alone. Atoms count as bonded within 1.22 times the sum of their covalent radii plus 0.1 Å, and hollows of different stacking aren't told apart. Wavenumbers are with the slab held still, so by the reduced mass the stretch of a bond to one of its atoms is too low, by up to about half where that atom is much the lighter. The layer is held still too, so the stretch of a heavy atom's bond to one of its light atoms can be several times too low. The layer's copies are spectators, and whatever the equation names is added to them. Every structure has that same count, which stay whole on the slab but are arranged anew, and its energy is taken against the layer alone, as its own search arranged it, which needn't be the lowest way. What is added can squeeze the spectators into the rest of a small cell, which can cost more than on a wide face at this coverage. Only a metal atom that is added, bare or in a complex, may bond to spectators, and not if one of its ligands is their like. Any other bond to one counts as another species, and so as another step. Whether such a layer would form, or last at a process's temperature, isn't tested here.", "the_layer_alone_in_rev-vdW-DF2": {"copies_by_their_bonds": {"Al to 2 Al and 2 Rh": 6}}, "known_errors": ["Against 9 binding energies of H, O and small molecules on Ru, Rh and Ir, derived from measurements, the mean absolute error was 0.33 eV (29% of the mean size) in rev-vdW-DF2, 0.49 (43%) in r²SCAN+rVV10, 0.33 (29%) in optB88-vdW and 0.29 (25%) in RPBE. In rev-vdW-DF2, all of them were too strong. RPBE's error is mostly that of NH₃ and two alkanes, which it binds too weakly or not at all. In rev-vdW-DF2, 7 differences between them of over 0.2 eV (0.61 on average) were 25% off, and 100% had the right sign. So rev-vdW-DF2 missed our pass mark (0.2 eV and 25%, with differences under 50% off and 85% right in sign). Trends between faces are barely tested. No measured case had a halogen, a precursor or a large ligand, or was on Mo or a compound.", "In all 26 whole reactions that were checked against tabulated enthalpies (of metal halides, carbonyls and RuO₄), all four methods put the way from the gaseous precursor to the film too far uphill, by a mean 1.6 to 1.9 eV a molecule (47% to 57% of the mean size). Their spread doesn't show this error, and how it's shared among the steps is unknown.", "That check is of clean faces. Among spectators only two values were checked, water's binding among O on Ru and CO's barrier to burning among O on Rh (with 0.44 of a layer, against the measured 0.5), and the mean absolute error was 0.18 eV (20% of the mean size) in rev-vdW-DF2, 0.33 (37%) in r²SCAN+rVV10, 0.18 (21%) in optB88-vdW and 0.27 (30%) in RPBE. These are too few for a pass.", "A lower arrangement may exist. A fragment that is no step's reactant has seldom had such a start.", "Of 161 random states and tops on covered faces, a search twice as long from another seed found one lower by over 0.1 eV for 29 (18%), by 1.12 eV at most, and only a higher one for 25. It found one for 1 of the 2 that had none.", "In 14 random cases with no spin in the narrower cells, VASP's r²SCAN+rVV10 gave the saddles' heights over their two ends within 0.008 eV of this program's on average (1.0% of their mean size), and 0.04 eV at worst."], "search": "The learned potential PET-MAD relaxed 72 starts, and then 32 changes to the lowest. Some were set aside, as it bonded to a spectator (9 starts); it broke up (4 starts). Another learned potential relaxed the lowest again. DFT relaxed 3 of the proposed structures.", "reaction": "Rh(solid) + CH4(g) + H2O(g) → Rh(CO)* + 3 H2(g)", "its_energy_eV": {"covered": {"rev-vdW-DF2": -0.25, "r²SCAN+rVV10": -0.1, "optB88-vdW": -0.36, "RPBE": 0.27, "range": "0.63 eV, 257% of their mean size (0.26 eV without RPBE)", "signs": "differ, but only by RPBE's"}, "clean": {"rev-vdW-DF2": 1.74, "r²SCAN+rVV10": 1.92, "optB88-vdW": 1.57, "RPBE": 1.8}}, "rise_from_the_clean_face_eV": {"rev-vdW-DF2": -1.98, "r²SCAN+rVV10": -2.02, "optB88-vdW": -1.93, "RPBE": -1.53, "range": "0.49 eV, 26% of their mean size (0.09 eV without RPBE)", "signs": "agree"}, "in_rev-vdW-DF2": {"bonded": "Rh to 2 Al and 2 Rh; Rh to a spectator's Al (×4)", "bonded_on_the_clean_face": "Rh to 2 Al and 2 Rh", "bonds_to_the_slab_Å": {"Rh1–Al(s)": [2.54, 2.54], "Rh1–Rh(s)": [2.92, 2.92]}, "own_bonds_Å": {"Rh1–C2": 1.87, "C2–O3": 1.16}, "bader_charge_e": -2.36, "bader_charges_e": {"Rh1": -2.12, "C2": 0.88, "O3": -1.11}, "work_function_eV": {"the_layer_alone": 3.98, "with_it": 4.71}, "wavenumbers_cm-1": "63 80 151 167 177 383 428 492 1960", "to_the_nearest_spectators_Å": ["Rh1–Al(l) 2.53", "Rh1–Al(l) 2.53", "Rh1–Al(l) 2.57", "Rh1–Al(l) 2.57"], "structure_Å": "Rh1 0.00 0.00 1.86; C2 0.01 0.00 3.73; O3 0.01 0.01 4.89; Al(s) 0.91 1.27 -0.14; Al(s) -0.92 -1.27 -0.14; Rh(s) -1.75 1.25 -0.10; Rh(s) 1.75 -1.26 -0.10; Al(l) -2.52 0.01 1.98; Al(l) 2.52 -0.01 1.98; Al(l) -0.49 2.52 1.93; Al(l) 0.49 -2.52 1.93"}, "run_times": ["a search for a fragment's layers with the learned potential PET-MAD (124 atoms): 4,062 s on 16 vCPUs (AMD EPYC).", "anneals by molecular dynamics, and relaxations with a learned potential, and not DFT (94 atoms): 53 s on one shared H100.", "relaxations with a learned potential, and not DFT, 2 runs (94 to 97 atoms): 1 to 2 s each on one shared H100.", "rev-vdW-DF2 relaxation of a slab in our DFT code, 8 runs (94 to 97 atoms): 95 to 208 s each on 16 vCPUs (AMD EPYC, Intel Xeon).", "rev-vdW-DF2 single point on a slab in our DFT code, with a search for lower electronic states, 3 runs (94 to 97 atoms): 23 to 240 s each on 16 vCPUs (AMD EPYC).", "a search for a fragment's poses with the learned potential PET-MAD (67 atoms): 224 s on 16 vCPUs (AMD EPYC).", "a search for a fragment's poses among spectators with the learned potential PET-MAD (97 atoms): 557 s on 16 vCPUs (Intel Xeon).", "r²SCAN+rVV10 single point on a slab in our DFT code, with a search for lower electronic states, 2 runs (94 to 97 atoms): 149 to 215 s each on 16 vCPUs (AMD EPYC, Intel Xeon).", "optB88-vdW single point on a slab in our DFT code, with a search for lower electronic states, 2 runs (94 to 97 atoms): 48 to 50 s each on 16 vCPUs (AMD EPYC, Intel Xeon).", "RPBE single point on a slab in our DFT code, with a search for lower electronic states, 2 runs (94 to 97 atoms): 44 to 75 s each on 16 vCPUs (AMD EPYC, Intel Xeon).", "rev-vdW-DF2 force constants of an adsorbate by finite differences in our DFT code (97 atoms): 396 s on 16 vCPUs (Intel Xeon)."]}